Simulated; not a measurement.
{"material": "amorphous SiO₂", "defect": "Mo in place of Si", "method": "These results are calculated by density functional theory, in the hybrid HSE06 unless a key names another functional. The film is modelled by 6 periodic cells, with no surface, which were chosen from 12 for a low energy, a wide gap and few dangling bonds. First the learned potential PET-MAD-S 1.6 quenched them from the melt at about 80 K/ps, with springs to keep hot anions from pairing. r²SCAN then aged each by keeping whichever of over 100 local disturbances lowered it, and r²SCAN+rVV10 relaxed it to zero stress. Plain r²SCAN then relaxed its atoms once more. Each site is a random Si atom of a cell. The film only relaxes about the defect, and isn't melted or annealed with it, so an impurity that was there during growth may be bonded otherwise. Our plane-wave PAW DFT code relaxed each charge at fixed volume and spin, first in r²SCAN (500 eV) from distorted starts and from the neighbouring charges' structures, and then in HSE06 (450 eV) from the best of those, at the k-point (¼, ¼, ¼), with Γ too for the band edges. Spin–orbit coupling and zero-point motion are left out. Charged cells have Kumagai and Oba's correction, and vertical levels that of Gake et al., both in our own code, with the film's dielectric constants from perturbation theory in r²SCAN, at Γ in one to three of its cells.", "known_error": "In our tests, mostly on vacancies, H and main-group guests in oxides and nitrides, a site's thermodynamic level in HSE06 moved by 0.05 eV in VASP at the same structures (root mean square), by 0.2 in a cell four times as large, and by 0.2 with 60% more starts, which moved a mean of six sites by 0.1. Most hardly moved, and a few by 1 eV or more. Those starts moved HSE06's vertical levels by 0.4 eV, and formation energies in both HSE06 and r²SCAN by 0.2, apart from two sites in Si₃N₄. Where we compared them, HSE06's gaps of such cells lay from about 1.5 eV under measured ones (SiO₂ and AlN) to about 1 over (Nb₂O₅), so whether a level near an edge is in a real film's gap isn't settled.", "check_against_measurements": "In HSE06, eleven vertical levels in amorphous oxides were 0.9 eV from measured absorption, photoemission and detrapping energies (root mean square), which misses our bar of 0.6, though an absorption also has the attraction that these leave out. The error in a change was 1.2 eV, against 2.1 for predicting none. HSE06's thermodynamic levels in two silicate glasses failed against redox potentials in melts: under 80% of pairs were in order, and changes were worse than predicting none. A melt compensates each charge and these cells don't, and the errors follow the defect's charge, by about 1 eV for each unit.", "warnings": ["Some of these results are doubtful; see the notes after them."], "definitions": "A level is the Fermi level at which two relaxed charges are equal in energy, whatever barrier lies between them. A vertical level keeps the atoms of its first charge, and has no attraction between electron and hole. Each method's edges are its own highest filled and lowest empty levels of the same cell with nothing added. They can be tail states, and they and the film's own traps can lie on the miscoordinated atoms that a fast quench leaves. U is the level at which a charge gains an electron less that at which it loses one. It is given only at sites where every carrier is on or beside the defect, and the spin on the Mo changes in both steps with no bond between anions made or broken, so its mean needn't be the difference of the mean levels. A carrier counts as spread if under about half of it lies in a sphere of 15 atoms' volume. So small a cell can't hold a shallow, hydrogen-like state. A state with no unpaired electron is spin-restricted. Each method has its own state of each charge, which is the lowest that it found, except that one with a spread carrier has to be 0.7 eV lower to count, and one with a carrier trapped elsewhere 0.5 eV. Charges that weren't tried can be lower, as the film itself can trap further carriers. A bond is any contact within 0.45 Å of the covalent radii's sum that no third atom bridges at over 80°. Formation energies have the Fermi level at the method's own valence edge, and exchange atoms with bcc Mo and Si. They leave out what the glass itself gained, where undoing the defect shows a gain. If the Mo held all the change, its formal valence would be the charge plus 4. An atom's spin or share is that in its Voronoi cell.", "charges_tried": ["+2", "+1", "0", "−1"], "site": "4 of 6", "place_angstrom": [3.76, 11.54, 11.54], "bonds_of_the_Si_that_was_there_in_r2scan": "O at 1.59, O at 1.62, O at 1.62, O at 1.65 Å", "the_host_cells_atoms_by_number_of_bonds_in_r2scan": {"O": {"2": 72}, "Si": {"4": 36}}, "structure_before_relaxing_made_from_the_r2scan_host": {"lattice_angstrom": [[11.41, 0.223, 0.147], [0.223, 12.046, -0.093], [0.147, -0.094, 12.041]], "positions_angstrom": {"O1": [6.45, 6.72, 9.76], "O2": [2.23, 5.91, 9.3], "O3": [4.02, 2.93, 5.45], "O4": [10.4, 8.56, 7.47], "O5": [5.74, 7.65, 3.22], "O6": [7.11, 5.96, 4.76], "O7": [0.32, 7.21, 5.34], "O8": [8.82, 6.35, 10.98], "O9": [1.37, 2.46, 5.57], "O10": [2.19, 7.84, 0.59], "O11": [10.82, 7.59, 9.81], "O12": [8.54, 3.82, 3.38], "O13": [9.56, 9.75, 0.67], "O14": [0.62, 6.13, 2.06], "O15": [2.11, 3.49, 10.1], "O16": [2.99, 0.72, 0.73], "O17": [9.32, 1.79, 11.4], "O18": [7.53, 3.39, 10.34], "O19": [2.1, 5.39, -0.1], "O20": [8.38, 8.29, 9.2], "O21": [4.98, 0.57, 4.84], "O22": [0.73, 9.84, 1.33], "O23": [10.17, 10.09, 9.67], "O24": [11.16, 5.97, 7.54], "O25": [3.62, 11.52, 2.97], "O26": [10.0, 3.88, 6.52], "O27": [7.49, 8.54, 4.92], "O28": [10.43, 8.42, 2.69], "O29": [8.2, 3.86, 0.78], "O30": [3.13, 5.92, 2.19], "O31": [2.86, -0.24, 10.22], "O32": [2.95, 11.1, 7.57], "O33": [11.42, 5.29, 10.76], "O34": [10.65, 7.32, 0.34], "O35": [8.27, 2.16, 5.46], "O36": [7.47, 8.48, 11.68], "O37": [3.11, 10.21, 0.08], "O38": [9.35, 5.94, 2.15], "O39": [6.85, 1.59, 12.06], "O40": [8.44, 2.44, 8.03], "O41": [0.8, 11.22, 8.96], "O42": [5.89, 10.27, 3.75], "O43": [2.76, 7.3, 4.4], "O44": [5.35, 11.64, 11.32], "O45": [9.19, 6.81, 5.99], "O46": [11.1, 11.71, 11.49], "O47": [2.26, 4.69, 4.49], "O48": [6.73, 4.58, 8.16], "O49": [2.59, 4.38, 7.09], "O50": [1.54, 11.88, 5.49], "O51": [7.61, 9.15, 2.22], "O52": [5.39, 0.44, 1.81], "O53": [3.8, 2.08, 2.99], "O54": [6.28, 2.6, 3.87], "O55": [11.81, 1.99, 10.95], "O56": [10.29, 11.2, 2.79], "O57": [11.46, 3.49, 8.66], "O58": [3.84, 10.42, 5.31], "O59": [6.74, 5.4, 2.25], "O60": [1.11, 9.35, 10.81], "O61": [11.14, 1.33, 4.03], "O62": [2.44, 7.03, 6.97], "O63": [10.72, 1.42, 1.46], "O64": [1.68, 9.3, 5.96], "O65": [4.7, 5.42, 4.09], "O66": [1.8, 1.4, 8.53], "O67": [9.22, 4.8, 8.84], "O68": [4.54, 5.96, 8.07], "O69": [8.6, 1.27, 3.06], "O70": [7.46, 11.13, 0.4], "O71": [6.77, 7.05, 7.12], "O72": [10.57, 1.37, 6.57], "Si73": [7.89, 2.45, 3.93], "Si74": [8.23, 4.77, 2.11], "Si75": [3.82, 0.72, 2.11], "Si76": [6.12, 0.23, 0.39], "Si77": [1.97, 6.35, 1.17], "Si78": [8.0, 2.65, 11.69], "Si79": [2.95, 5.78, 7.85], "Si80": [0.41, 1.15, 5.37], "Si81": [2.25, 11.88, 8.77], "Si82": [7.95, 3.77, 8.85], "Si83": [1.83, 7.72, 5.65], "Si84": [2.46, 10.69, 6.08], "Si85": [10.61, 7.2, 6.61], "Si86": [1.05, 2.46, 9.49], "Si87": [10.56, 6.99, 1.92], "Si88": [4.66, 11.19, 4.19], "Si89": [10.52, 4.55, 7.9], "Si90": [2.54, 3.59, 5.66], "Si91": [7.95, 9.63, 0.71], "Si92": [9.93, 8.66, 9.0], "Si93": [10.43, 6.55, 10.97], "Si94": [10.15, 0.79, 2.86], "Si95": [11.5, 10.68, 10.33], "Si96": [10.6, 9.87, 1.92], "Si97": [6.05, 6.09, 3.54], "Si98": [10.74, 1.23, 11.89], "Si99": [1.75, 9.32, 0.18], "Si100": [3.17, 5.84, 3.8], "Si101": [6.7, 8.92, 3.54], "Si102": [7.73, 7.46, 10.43], "Si103": [1.66, 4.98, 10.49], "Si104": [4.8, 2.09, 4.31], "Si105": [9.32, 2.41, 6.65], "Si106": [7.63, 7.13, 5.74], "Si107": [6.13, 6.09, 8.27], "Mo108": [3.76, 11.54, 11.54]}}, "gap_in_hse06_ev": 7.47, "gap_in_r2scan_ev": 6.37, "levels": [{"charges": "+2/+1", "above_valence_edge_in_hse06_ev": 0.95, "below_conduction_edge_in_hse06_ev": 6.52, "above_valence_edge_in_r2scan_ev": 0.26}, {"charges": "+1/0", "above_valence_edge_in_hse06_ev": 3.24, "below_conduction_edge_in_hse06_ev": 4.23, "above_valence_edge_in_r2scan_ev": 2.56}, {"charges": "0/−1", "above_valence_edge_in_hse06_ev": 5.59, "below_conduction_edge_in_hse06_ev": 1.89, "above_valence_edge_in_r2scan_ev": 4.82}], "vertical_levels": [{"from_charge": "+2", "to_charge": "+1", "above_valence_edge_in_hse06_ev": 2.27, "below_conduction_edge_in_hse06_ev": 5.2}, {"from_charge": "+1", "to_charge": "+2", "above_valence_edge_in_hse06_ev": -0.54, "below_conduction_edge_in_hse06_ev": 8.01, "notes_on_hse06": ["Here it lies within the valence band."]}, {"from_charge": "+1", "to_charge": "0", "above_valence_edge_in_hse06_ev": 4.56, "below_conduction_edge_in_hse06_ev": 2.91}, {"from_charge": "0", "to_charge": "+1", "above_valence_edge_in_hse06_ev": 1.81, "below_conduction_edge_in_hse06_ev": 5.67}, {"from_charge": "0", "to_charge": "−1", "above_valence_edge_in_hse06_ev": 7.13, "below_conduction_edge_in_hse06_ev": 0.34}, {"from_charge": "−1", "to_charge": "0", "above_valence_edge_in_hse06_ev": 4.05, "below_conduction_edge_in_hse06_ev": 3.42}], "u_by_charge_in_hse06_ev": {"+1": 2.29, "0": 2.34}, "states_in_hse06": [{"charge": "+2", "unpaired_electrons": 0, "lowest_of_the_charges_tried_at_fermi_levels": "below 0.95 eV", "formation_energy_in_r2scan_ev": 2.12, "correction_included_in_hse06_ev": 1.97, "bonds_of_the_added_Mo": "O at 1.73, O at 1.75, O at 1.82, O at 1.83, O at 2.18 Å", "other_minima": [{"uncorrected_energy_over_this_in_hse06_ev": 0.1, "unpaired_electrons": 0}], "unpaired_electrons_tried_in_either_method": [0, 2], "starts": {"HSE06": 2, "r²SCAN": 10}, "largest_force_ev_per_angstrom": 0.044, "relaxed_positions_of_atoms_that_moved_over_0.15_angstrom": {"O16": [2.59, 0.83, 0.8], "O17": [9.18, 1.59, 11.51], "O21": [5.12, 0.57, 4.61], "O24": [11.01, 6.04, 7.51], "O25": [3.44, 11.67, 3.04], "O27": [7.24, 8.61, 4.94], "O31": [2.71, -0.19, 10.19], "O39": [6.76, 1.64, 12.24], "O42": [5.66, 10.22, 3.49], "O44": [5.49, 11.72, 10.91], "O45": [9.14, 7.02, 5.89], "O52": [4.82, 0.16, 1.25], "O53": [3.97, 2.18, 2.86], "O55": [11.63, 2.01, 10.88], "Si75": [3.58, 0.82, 2.15], "Si81": [2.07, 11.93, 8.63], "Si99": [1.65, 9.19, 0.15]}}, {"charge": "+1", "unpaired_electrons": 1, "carriers": "on or beside the defect", "lowest_of_the_charges_tried_at_fermi_levels": "above 0.95 eV and below 3.24 eV", "formation_energy_in_r2scan_ev": 2.38, "correction_included_in_hse06_ev": 0.58, "bonds_of_the_added_Mo": "O at 1.78, O at 1.81, O at 1.81, O at 1.84 Å", "atoms_with_most_spin": [{"atom": "Mo108", "spin": 0.76}], "other_minima": [{"uncorrected_energy_over_this_in_hse06_ev": 0.07, "unpaired_electrons": 1}], "unpaired_electrons_tried_in_either_method": [1], "starts": {"HSE06": 2, "r²SCAN": 10}, "largest_force_ev_per_angstrom": 0.02, "relaxed_positions_of_atoms_that_moved_over_0.15_angstrom": {"O4": [10.23, 8.37, 7.44], "O5": [5.68, 7.65, 3.45], "O6": [7.01, 5.85, 4.87], "O7": [0.33, 7.05, 5.45], "O13": [9.42, 9.84, 0.75], "O16": [3.17, 0.95, 0.64], "O17": [9.88, 2.43, 11.34], "O18": [7.53, 3.19, 10.39], "O20": [8.34, 8.4, 9.35], "O22": [0.61, 9.95, 1.27], "O23": [10.24, 10.17, 9.37], "O24": [11.15, 5.84, 7.68], "O25": [4.21, 11.56, 2.56], "O26": [10.08, 3.75, 6.64], "O27": [7.6, 8.39, 5.05], "O31": [3.23, -0.64, 9.75], "O32": [2.93, 11.19, 7.16], "O36": [7.41, 8.39, 11.8], "O39": [7.79, 1.21, 12.02], "O41": [0.94, 11.31, 8.87], "O42": [6.1, 10.26, 3.95], "O44": [5.7, 11.99, 11.18], "O45": [9.22, 6.51, 5.98], "O46": [10.86, 11.86, 11.2], "O50": [1.42, 11.82, 5.16], "O51": [7.65, 8.91, 2.37], "O52": [5.63, 1.17, 1.52], "O55": [12.26, 1.76, 11.02], "O57": [11.55, 3.31, 8.78], "O58": [3.65, 10.4, 4.81], "O60": [1.05, 9.52, 10.76], "O61": [11.06, 1.49, 3.96], "O64": [1.63, 9.25, 5.82], "O66": [2.14, 1.42, 8.58], "O67": [9.27, 4.58, 8.97], "O70": [7.08, 10.92, 0.8], "O71": [6.9, 6.94, 7.24], "Si75": [4.11, 0.99, 2.0], "Si76": [6.47, 0.34, 0.42], "Si78": [8.33, 2.71, 11.69], "Si81": [2.38, 11.87, 8.48], "Si82": [7.96, 3.62, 8.9], "Si84": [2.37, 10.66, 5.73], "Si85": [10.59, 6.99, 6.67], "Si86": [1.27, 2.4, 9.55], "Si88": [4.8, 11.18, 4.04], "Si89": [10.58, 4.39, 8.05], "Si91": [7.84, 9.5, 0.89], "Si95": [11.48, 10.81, 10.15], "Si98": [10.92, 1.31, 11.82], "Si99": [1.6, 9.37, 0.16], "Si101": [6.77, 8.82, 3.72], "Si106": [7.68, 6.95, 5.83], "Mo108": [3.94, 11.59, 11.36]}}, {"charge": "0", "unpaired_electrons": 2, "carriers": "on or beside the defect", "lowest_of_the_charges_tried_at_fermi_levels": "above 3.24 eV and below 5.59 eV", "formation_energy_in_r2scan_ev": 4.94, "bonds_of_the_added_Mo": "O at 1.85, O at 1.88, O at 1.92, O at 1.92 Å", "atoms_with_most_spin": [{"atom": "Mo108", "spin": 1.56}, {"atom": "O44", "spin": 0.12, "from_the_added_atom_angstrom": 1.9, "bonds": "Si at 1.61, Mo at 1.92 Å"}, {"atom": "O31", "spin": 0.11, "from_the_added_atom_angstrom": 1.9, "bonds": "Si at 1.60, Mo at 1.88 Å"}], "other_minima": [{"uncorrected_energy_over_this_in_hse06_ev": 0.29, "unpaired_electrons": 0}], "unpaired_electrons_tried_in_either_method": [0, 2], "starts": {"HSE06": 3, "r²SCAN": 18}, "largest_force_ev_per_angstrom": 0.031, "relaxed_positions_of_atoms_that_moved_over_0.15_angstrom": {"O4": [10.23, 8.39, 7.42], "O5": [5.67, 7.64, 3.43], "O6": [7.02, 5.86, 4.85], "O7": [0.33, 7.07, 5.43], "O10": [2.04, 7.86, 0.63], "O13": [9.42, 9.85, 0.75], "O16": [3.12, 1.1, 0.67], "O17": [9.87, 2.41, 11.32], "O18": [7.53, 3.22, 10.4], "O20": [8.36, 8.48, 9.34], "O23": [10.35, 10.21, 9.32], "O24": [11.15, 5.86, 7.66], "O25": [4.2, 11.63, 2.54], "O26": [10.07, 3.77, 6.63], "O27": [7.57, 8.41, 5.03], "O31": [3.54, -0.44, 9.62], "O32": [2.97, 11.22, 7.12], "O39": [7.78, 1.21, 12.03], "O41": [1.16, 11.25, 8.98], "O42": [6.06, 10.26, 3.92], "O44": [5.73, 11.99, 11.13], "O45": [9.22, 6.54, 5.96], "O46": [10.93, 11.84, 11.2], "O50": [1.38, 11.81, 5.16], "O51": [7.64, 8.92, 2.35], "O52": [5.63, 1.22, 1.52], "O55": [12.25, 1.79, 11.0], "O57": [11.52, 3.34, 8.77], "O58": [3.62, 10.41, 4.75], "O61": [11.06, 1.5, 3.96], "O66": [2.09, 1.43, 8.51], "O67": [9.26, 4.62, 8.95], "O70": [7.1, 10.98, 0.85], "O71": [6.89, 6.96, 7.22], "Si75": [4.09, 1.07, 1.96], "Si76": [6.4, 0.36, 0.38], "Si78": [8.33, 2.69, 11.69], "Si81": [2.56, 11.88, 8.51], "Si84": [2.38, 10.68, 5.72], "Si85": [10.58, 7.01, 6.65], "Si86": [1.26, 2.4, 9.51], "Si88": [4.78, 11.21, 4.0], "Si89": [10.57, 4.41, 8.03], "Si91": [7.83, 9.56, 0.88], "Si95": [11.58, 10.78, 10.17], "Si98": [10.93, 1.3, 11.81], "Si101": [6.74, 8.83, 3.69], "Si106": [7.68, 6.98, 5.8], "Mo108": [3.87, 11.62, 11.41]}}, {"charge": "−1", "unpaired_electrons": 3, "carriers": "on or beside the defect", "lowest_of_the_charges_tried_at_fermi_levels": "above 5.59 eV", "formation_energy_in_r2scan_ev": 9.76, "correction_included_in_hse06_ev": 0.31, "bonds_of_the_added_Mo": "O at 1.94, O at 1.95, O at 1.99, O at 2.04 Å", "atoms_with_most_spin": [{"atom": "Mo108", "spin": 2.45}, {"atom": "O37", "spin": 0.11, "from_the_added_atom_angstrom": 2.0, "bonds": "Si at 1.56, Mo at 1.99 Å"}, {"atom": "O31", "spin": 0.1, "from_the_added_atom_angstrom": 1.9, "bonds": "Si at 1.59, Mo at 1.94 Å"}], "other_minima": [{"uncorrected_energy_over_this_in_hse06_ev": 0.15, "unpaired_electrons": 3}, {"uncorrected_energy_over_this_in_hse06_ev": 0.27, "unpaired_electrons": 1}], "unpaired_electrons_tried_in_either_method": [1, 3], "starts": {"HSE06": 3, "r²SCAN": 15}, "largest_force_ev_per_angstrom": 0.022, "relaxed_positions_of_atoms_that_moved_over_0.15_angstrom": {"O4": [10.22, 8.34, 7.43], "O5": [5.7, 7.68, 3.48], "O6": [7.02, 5.84, 4.86], "O7": [0.35, 7.01, 5.49], "O10": [2.01, 8.03, 0.61], "O13": [9.37, 9.89, 0.72], "O15": [2.25, 3.58, 10.22], "O16": [3.22, 1.03, 0.72], "O17": [9.92, 2.53, 11.34], "O18": [7.56, 3.19, 10.4], "O19": [2.11, 5.6, -0.14], "O20": [8.34, 8.44, 9.33], "O21": [4.97, 0.52, 4.98], "O22": [0.55, 10.02, 1.29], "O23": [10.25, 10.21, 9.31], "O24": [11.19, 5.82, 7.73], "O25": [4.25, 11.52, 2.66], "O26": [10.2, 3.71, 6.69], "O27": [7.7, 8.35, 4.97], "O29": [8.17, 4.05, 0.77], "O31": [3.28, -1.09, 9.55], "O32": [2.78, 11.36, 7.04], "O36": [7.41, 8.37, 11.78], "O37": [2.91, 10.44, 0.1], "O39": [7.89, 1.33, 12.23], "O40": [8.47, 2.29, 8.03], "O41": [0.94, 11.38, 8.89], "O42": [6.14, 10.26, 4.13], "O44": [5.83, 12.57, 11.05], "O45": [9.25, 6.45, 6.0], "O46": [10.77, 11.93, 11.14], "O48": [6.87, 4.51, 8.26], "O50": [1.37, 11.77, 4.96], "O52": [5.72, 1.07, 1.68], "O53": [3.86, 2.06, 3.14], "O54": [6.28, 2.61, 4.08], "O55": [12.27, 1.79, 11.1], "O56": [10.17, 11.26, 2.88], "O57": [11.7, 3.27, 8.8], "O58": [3.67, 10.35, 4.87], "O60": [0.92, 9.54, 10.81], "O61": [11.02, 1.54, 3.93], "O62": [2.58, 7.09, 6.97], "O64": [1.6, 9.25, 5.82], "O66": [2.32, 1.34, 8.8], "O67": [9.37, 4.5, 9.02], "O68": [4.63, 5.83, 8.01], "O70": [7.04, 10.99, 0.51], "O71": [6.92, 6.95, 7.2], "O72": [10.61, 1.22, 6.49], "Si75": [4.12, 0.92, 1.99], "Si76": [6.43, 0.5, 0.36], "Si77": [1.92, 6.52, 1.15], "Si78": [8.37, 2.77, 11.72], "Si80": [0.37, 1.13, 5.2], "Si81": [2.47, 11.75, 8.55], "Si82": [8.03, 3.6, 8.92], "Si84": [2.33, 10.68, 5.67], "Si85": [10.6, 6.95, 6.7], "Si86": [1.4, 2.35, 9.64], "Si88": [4.82, 11.18, 4.12], "Si89": [10.7, 4.33, 8.11], "Si91": [7.78, 9.6, 0.8], "Si95": [11.46, 10.86, 10.15], "Si96": [10.47, 9.97, 1.94], "Si98": [10.9, 1.34, 11.82], "Si99": [1.63, 9.55, 0.17], "Si101": [6.79, 8.87, 3.72], "Si104": [4.81, 2.05, 4.45], "Si106": [7.73, 6.94, 5.79], "Mo108": [4.07, 11.73, 11.14]}}], "notes_on_the_results": {"warnings": ["HSE06 often shares a hole between two O in silica, as at five of our six sites of Al there, where spin resonance finds it on one."]}}